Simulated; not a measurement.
{"formula": "LaMgCu2Al", "space_group": "I-4m2", "property": "Bader charges", "method": {"name": "r²SCAN, with Bader's analysis of the density", "program": "our DFT code", "known_error": "In our tests on over 100 crystals, our DFT code's and VASP's mean charges of an element differed by 0.01 e in the median, and by about 0.3 e at most, in perchlorates, where our DFT code's match a calculation with all the electrons."}, "notes": ["A Bader charge is not an oxidation state: in a salt it's usually smaller, and in an alloy it also counts how the atoms share the space.", "Our own script averages the atoms' charges, and gives any maximum of the density on a bond between two like atoms of a non-metal or metalloid to those atoms.", "Electrons between the atoms, as in an electride, count as an atom's unless the density has a maximum there."], "structure": {"cell": {"a": 4.201, "c": 11.211}, "sites": [["La", "2a", 0, 0, 0], ["Mg", "2c", 0, 0.5, 0.25], ["Cu", "4e", 0, 0, 0.3885], ["Al", "2d", 0, 0.5, 0.75]], "relaxed_in": "r²SCAN", "starting_structure": "a calculated one from the Alexandria database"}, "values": {"mean_charges_e": {"La": 1.46, "Mg": 1.44, "Cu": -1.56, "Al": 0.23}, "mean_basin_volumes_Å3": {"La": 23.4, "Mg": 6.9, "Cu": 25.0, "Al": 18.6}}, "ground_state": {"method": "r²SCAN", "program": "our DFT code", "energy_above_hull_meV_per_atom": 65, "magnetic_order": "none"}, "run_times": {"this_property": ["Our DFT code, r²SCAN single point with Bader charges (5 atoms, 864 k-points): 20 s on 4 vCPUs (AMD EPYC)."]}}